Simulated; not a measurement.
{"compound": "Os(C5Me5)H5", "formula": "C10H20Os", "g_per_mol": 330.5, "ligands_with_charges_guessed_from_their_bond_lengths": {"C5Me5": "Cc1c(C)c(C)[c-](C)c1C, bound by 5 C", "H": "[H-], bound by 1 H"}, "crystal": "The start is a measured structure (at 198 K, Gross and Girolami, 2007, doi:10.1021/om060920b; COD 4072663). As it's used here, it's in P2_12_12 and is made of molecules, with 4 C10H20Os in a primitive cell.", "method": "Plane-wave PAW DFT in VASP 6.6.1, at 520 eV, without spin–orbit coupling. rev-vdW-DF2 relaxed the crystal, with its cell and in its starting symmetry unless a mode at Γ proved clearly unstable, and the free molecule. r²SCAN-D4, r²SCAN+rVV10 and, in all but the dearest crystals, PBE0-D4 are single points on those structures. The compound is taken to stay this crystal and to evaporate whole: melting, other crystal forms, the loss of a ligand and decomposition weren't calculated, so a value doesn't show that it can be sublimed. Each molecule is in a cube that keeps it over 9 Å from its images, with a dipole correction. The crystal's k-mesh is 3×2×2 for its energies, in a primitive cell of 6.1×13.2×13.3 Å, and repeats over at least 10.5 Å for its relaxation. PBE0's exact exchange is cut off at 7 Å in both phases. No larger or smaller molecule was tried in the vapour. Every method shares rev-vdW-DF2's harmonic vibrations. The crystal has no thermal expansion or disorder, which overstates the entropy of sublimation and the pressure. The gas is ideal, with one conformer and any mirror image. Above its melting point the real pressure is the liquid's, which is lower. The vibrations come from finite differences, of 0.007 Å in the gas and 0.007 Å in the crystal, in a cell of 248 atoms at one k-point, with Phonopy and no dipole–dipole correction. Imaginary modes count as real, and none as under 8 cm⁻¹. By our own approximation, each group that can turn has a weak further spring, so that its entropy tends to a free rotor's and doesn't grow without limit.", "known_errors": ["In a check against measurements, rev-vdW-DF2 met our marks for enthalpies and temperatures, but missed our mark for changes between like compounds. They're mostly halides, carbonyls, cyclopentadienyls and β-diketonates, with no amide or alkoxide. Some vibrations, single points and gases' shapes were redone after its first scores.", "On 69 measured crystals the enthalpy's mean error was 13% in rev-vdW-DF2, 13% in r²SCAN-D4, 19% in r²SCAN+rVV10 and 11% in PBE0-D4, with biases of +8%, +3%, +17% and +3%. Part of that is the measurements', as two of one compound differ by 13% on average, in the 39 that have several. In rev-vdW-DF2 the change between 92 like pairs was off by 14 kJ/mol (81% of its mean size), with the right sign in 40 of the 53 changes of 10 kJ/mol or more.", "On 29, the kelvins at which a measured pressure is reached were off by 8%, 12%, 8% and 12%, in that order of methods, and the pressures by a mean 1.0, 1.6, 1.0 and 1.7 powers of ten. For the 16 metal-organics, hypothetical packings included, log10 of the calculated pressure over the measured one averaged +1.2, +1.9, +0.1 and +2.4, and 9 M(acac)3's entropies of sublimation were 12 to 20% too high, which r²SCAN+rVV10's high enthalpies offset.", "Hypothetical packings were off by 24% in 25 enthalpies and 15% in 6 temperatures, in rev-vdW-DF2. The worst temperature, ZrBr4's, was off by -44%.", "A second DFT program, our DFT code, repeated 44 early crystals' static energies on the same structures. It differed by a mean 1.5% in r²SCAN+rVV10, but was always lower in rev-vdW-DF2: by 4 to 7% for compounds with carbon, and by up to 18% for halides.", "In small crystals, 680 eV (six tested) or finer grids (five) moved the static energies by 0.6% at most. Another 3 Å on the least vacuum and the mesh's least repeat (eleven) moved them by up to 0.3%, or 2% in SbI3. A larger cell for the vibrations moved six crystals' entropies by up to 1.6%, and their lowest optical modes by up to 7%, but in 39 whose first cell had forces of over 0.04 eV/Å it moved the entropy by up to 6%, and in 17 of those a low mode by 10 to 58%. ", "For a random 30 early molecules of over 35 atoms, a longer search of the gas's shapes, from another seed, gained at most 0.6 kJ/mol (0.3% of the static energy). "], "spin": {"net_unpaired_electrons": "0", "about": "No other spin of the crystal's own molecule was calculated."}, "sublimation": [{"change": "Os(C5Me5)H5, crystal → Os(C5Me5)H5, gas", "static_energy_kJ_per_mol": {"rev-vdW-DF2": 96.4, "r²SCAN-D4": 84.2, "r²SCAN+rVV10": 96.3, "PBE0-D4": 86.3, "range": "12.2 kJ/mol, 13% of their mean size"}, "enthalpy_at_298_K_kJ_per_mol": {"rev-vdW-DF2": 90.8, "r²SCAN-D4": 78.5, "r²SCAN+rVV10": 90.7, "PBE0-D4": 80.7, "range": "12.3 kJ/mol, 14% of their mean size"}, "entropy_at_298_K_and_1_bar_J_per_mol_K": 194, "zero_point_change_kJ_per_mol": -3.5}], "vapour_pressure_over_the_crystal": {"°C": [25, 50, 100, 150], "log10_Pa": {"r²SCAN-D4": [1.4, 4.1, 5.4], "r²SCAN+rVV10": [0.5], "PBE0-D4": [1.0, 2.1, 3.8, 5.1]}, "K_at_which_it_is_133_Pa_(1_Torr)": {"rev-vdW-DF2": 365, "r²SCAN-D4": 316, "r²SCAN+rVV10": 365, "PBE0-D4": 324, "range": "49 K, 14% of their mean size"}}, "parts_of_the_first_static_energy_kJ_per_mol": {"parting_the_rigid_molecules_in_rev-vdW-DF2": 99.1, "their_relaxing_in_the_gas_in_rev-vdW-DF2": -2.7, "the_D4_term_of_r²SCAN-D4": 51.3, "the_D4_term_of_PBE0-D4": 86.2}, "in_rev-vdW-DF2": {"mean_bonds_Å": {"measured": {"Os–C": 2.254}, "relaxed_crystal": {"Os–C": 2.273}, "gas": {"Os–C": 2.263}}, "crystal": {"stability": "In its first symmetry it had an imaginary mode at Γ, so it was pushed along that and relaxed again. That lowered it by 3.4 kJ/mol, and every value is of this lower form, of which the measured one may be an average.", "density_g_per_cm3": 2.064, "short_contacts_between_molecules_Å": {"C···H": 2.69, "H···H": 2.22, "C···C": 3.74, "Os···C": 4.26}, "lowest_optical_modes_at_Γ_cm-1": "6 16 22 36 36 39 43 46 46 48 48 50", "space_group": "P2_12_12", "hall_symbol": "P 2 2ab", "cell_Å_and_degrees": [13.239, 13.257, 6.061, 90.0, 90.0, 90.0], "fractional_sites": "Os 0.2375 0.7849 0.4136; C 0.2327 0.9760 0.7811; C 0.4334 0.8456 0.7549; C 0.0451 0.8252 0.7759; C 0.3714 0.6132 0.7294; C 0.1294 0.6014 0.7424; C 0.2375 0.8656 0.7340; C 0.3288 0.8054 0.7257; C 0.1525 0.7966 0.7334; C 0.3000 0.7006 0.7208; C 0.1917 0.6952 0.7254; H 0.2363 0.9882 0.9609; H 0.2956 0.0179 0.7056; H 0.1622 0.0100 0.7205; H 0.4496 0.8538 0.9330; H 0.4419 0.9205 0.6783; H 0.4912 0.7953 0.6850; H 0.0321 0.8276 0.9558; H 0.0275 0.9003 0.7087; H 0.9911 0.7710 0.7052; H 0.3388 0.5449 0.6549; H 0.3887 0.5954 0.9032; H 0.4432 0.6304 0.6463; H 0.1675 0.5356 0.6694; H 0.1156 0.5840 0.9182; H 0.0553 0.6106 0.6622; H 0.2342 0.7933 0.1480; H 0.3161 0.7102 0.2827; H 0.3151 0.8684 0.3087; H 0.1584 0.7074 0.2923; H 0.1549 0.8662 0.3188"}, "gas": {"Os(C5Me5)H5": {"search": "The learned potential OrbMol-v2 relaxed 16 shaken starts, with any groups turned, and no other isomer tried. DFT relaxed the shape that it has in the crystal's start, and the potential's lowest. They ended within 0.3 kJ/mol. One ring was then turned halfway to its next atom and it was relaxed again, which gained under 0.3 kJ/mol, if anything.", "ligand_atoms_at_bonding_distance": "Os has 5 C and 5 H", "dipole_D": 4.07, "symmetry_within_0.3_Å": {"symmetry_number": 1}, "lowest_modes_cm-1": "9 152 153 155 156 159 159 161 162 182 205 280", "structure_Å": "Os 0.437 0.591 -0.306; C -1.182 -1.966 -1.972; C -2.948 0.225 -0.488; C 1.282 -2.707 -0.101; C -1.592 0.846 2.347; C 1.046 -0.983 2.588; C -0.848 -1.312 -0.669; C -1.636 -0.310 -0.007; C 0.274 -1.634 0.168; C -1.009 -0.007 1.263; C 0.185 -0.834 1.373; H -1.814 -2.855 -1.797; H -1.734 -1.286 -2.634; H -0.278 -2.295 -2.501; H -3.772 -0.440 -0.174; H -2.976 0.301 -1.583; H -3.148 1.224 -0.078; H 0.907 -3.683 0.255; H 1.497 -2.800 -1.174; H 2.230 -2.503 0.414; H -0.809 1.253 2.999; H -2.286 0.258 2.974; H -2.151 1.695 1.931; H 1.076 -0.053 3.172; H 0.660 -1.783 3.244; H 2.080 -1.237 2.318; H 1.318 1.775 -0.956; H 1.068 1.643 0.770; H -0.394 1.950 -0.679; H 2.035 0.267 -0.457; H 0.568 0.563 -1.941"}}}, "doubts": ["Some of these results are doubtful; see the notes after them."], "notes_on_the_results": {"doubts": ["One k-point may be too few for the crystal's vibrations (its gap is 4.0 eV, and their cell has forces of up to 0.05 eV/Å), so the entropy and its lowest modes are less sure.", "Free Os(C5Me5)H5 has 1 mode under 15 cm⁻¹ in size. Unless it's only a group's turning, such a mode swings too far in the harmonic model, and each may overstate the pressure two to four times."]}, "run_times": ["r²SCAN single point on a molecule, to choose its spin, in VASP (31 atoms): 53 s on 16 vCPUs (AMD EPYC).", "rev-vdW-DF2 relaxation of a crystal and its cell in VASP, 2 runs (124 atoms): 1,083 to 1,343 s each on 16 vCPUs (AMD EPYC, Intel Xeon).", "rev-vdW-DF2 force constants of a crystal by finite differences in VASP, 10 runs (248 atoms): 2,496 to 4,402 s each on 32 vCPUs (AMD EPYC, Intel Xeon).", "phonons and free energies from the force constants, in Phonopy, 2 runs (124 atoms): 5 to 7 s each on 4 vCPUs (Intel Xeon).", "single points on a crystal, up to r²SCAN+rVV10, in VASP (124 atoms): 449 s on 16 vCPUs (Intel Xeon).", "single points on a crystal, up to PBE0, in VASP (124 atoms): 3,918 s on 16 vCPUs (AMD EPYC).", "rev-vdW-DF2 single point on a molecule in its crystal's shape, in VASP (31 atoms): 76 s on 16 vCPUs (Intel Xeon).", "a search of a molecule's shapes, with the learned potential OrbMol-v2 (31 atoms): 46 s on 8 vCPUs (Intel Xeon).", "rev-vdW-DF2 relaxation of a molecule in VASP, 3 runs (31 atoms): 521 to 1,032 s each on 16 vCPUs (AMD EPYC).", "rev-vdW-DF2 force constants of a molecule by finite differences in VASP, 3 runs (31 atoms): 1,143 to 1,324 s each on 16 vCPUs (AMD EPYC, Intel Xeon).", "single points on a molecule, up to r²SCAN+rVV10, in VASP (31 atoms): 204 s on 16 vCPUs (AMD EPYC).", "single points on a molecule, up to PBE0, in VASP (31 atoms): 97 s on 16 vCPUs (Intel Xeon)."]}